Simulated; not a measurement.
{"formula": "Li2SrTa2O7", "space_group": "I4/mmm", "property": "quasiparticle band gap", "method": {"name": "G₀W₀ from r²SCAN, without phonons or spin–orbit coupling, but for the values that name the coupling", "program": "dft", "known_error": "In our tests on 47 oxides of early transition metals, G₀W₀ from r²SCAN was nearly always too wide: by 0.3 eV on average against ten band gaps, and by 1.2 against 37 edges of absorption. With Ti, V or Cr that is probably partly because our basis is incomplete."}, "notes": ["For the gap with spin–orbit coupling, each band edge is moved as the coupling moves it in r²SCAN.", "Excitons absorb light below this gap: by some tens of meV in a covalent semiconductor, by up to several tenths of an eV in an oxide, and by 1 to 4 eV where molecular ions or separate groups, such as NO₂⁻ or VO₄³⁻, hold them.", "The DFT code gives the quasiparticle levels, and our own scripts extrapolate them in plane waves and k-points and interpolate them onto a denser mesh of k-points.", "Coordinates of k are in the reciprocal axes of the conventional cell."], "structure": {"cell": {"a": 3.948, "c": 18.17}, "sites": [["Li", "4d", 0, 0.5, 0.25], ["Sr", "2a", 0, 0, 0], ["Ta", "4e", 0, 0, 0.3846], ["O", "2b", 0, 0, 0.5], ["O", "4e", 0, 0, 0.2816], ["O", "8g", 0, 0.5, 0.1047]], "relaxed_in": "r²SCAN", "starting_structure": "a calculated one from the Materials Project"}, "values": {"band_gap_eV": 4.25, "gap_type": "indirect", "valence_top_at": "zone-boundary point k = (0.5, 0.5, 0)", "conduction_bottom_at": "Γ", "least_direct_gap_eV": 4.78, "least_direct_gap_at": "Γ", "numerical_error_eV": 0.09, "quasiparticle_weight_at_valence_top": 0.76, "quasiparticle_weight_at_conduction_bottom": 0.82, "gap_between_the_same_states_in_r²SCAN_eV": 2.71, "gap_between_the_same_states_with_bare_exchange_eV": 12.7, "band_gap_with_spin_orbit_eV": 4.24, "least_direct_gap_with_spin_orbit_eV": 4.72}, "measured": ["Measured: band gap 3.9 eV (powder, diffuse reflectance).", "Measured on SrLi2Ta2O7 (Cmcm): optical gap 3.9 eV (roughly, at an unstated temperature, by diffuse reflectance, on a powder)."], "ground_state": {"method": "r²SCAN", "program": "dft", "energy_above_hull_meV_per_atom": 0, "band_gap_eV": 2.71, "band_gap_with_spin_orbit_eV": 2.69, "magnetic_order": "none"}, "notes_on_the_results": {"notes": ["On 72 k-points, with the screening and the empty bands cut off at 100 eV, G₀W₀'s gap is an unconverged 3.84 eV. Extrapolating the mesh, from 36 and 72 points, changes that by −0.01 eV. Extrapolating the basis, by runs with harder PAW files and cutoffs of up to 260 eV on a coarser mesh, and by a remainder that is fitted to higher cutoffs in small cells, changes it by +0.43 eV. The numerical error is about ±0.09 eV, mostly from the basis.", "Spin–orbit coupling changes r²SCAN's gap by under 0.02 eV."]}, "run_times": {"this_property": ["G₀W₀@r²SCAN quasiparticle energies with their ground state, 5 runs (12 atoms): from 9 s (16 k-points, 364 bands, 100 eV screening cutoff) to 37 s (16 k-points, 738 bands, 165 eV screening cutoff) on 4 vCPUs (AMD EPYC), summing to 1.8 min.", "G₀W₀@r²SCAN quasiparticle energies with their ground state (12 atoms, 16 k-points, 1,404 bands, 260 eV screening cutoff): 49 s on 16 vCPUs (Intel Xeon).", "r²SCAN single point with band energies (12 atoms, 64 k-points, bands at 10 k-points): 5 s on 4 vCPUs (Intel Xeon Platinum 8488C).", "r²SCAN+SOC single point with band energies (12 atoms, 64 k-points, with a search for the band edges over many further k-points): 16 s on 4 vCPUs (AMD EPYC 9R45).", "Together these used 22 vCPU-minutes."]}}